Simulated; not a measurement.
{"formula": "LaIrO3", "space_group": "Pnma", "property": "electric field gradients and quadrupole couplings", "method": {"name": "r²SCAN", "program": "dft", "known_error": "These runs use's own PAW data, which differ from the ground state's."}, "notes": ["The gradients are for atoms at rest. Vzz is the tensor's principal value of largest size. A coupling is the size of eQVzz/h, for the isotope's tabulated quadrupole moment Q (Stone, IAEA, INDC(NDS)-0833, 2021). A site's number counts its element's sites in the structure's order.", "Spin–orbit coupling is left out, which can move the gradients at and beside Ir. In our tests it moved some heavy elements' by next to nothing, and Bi's in Bi₂Se₃ by over half.", "The remaining notes are on the crystal's structure and ground state.", "In our tests on compounds of Rh, Ir, Pd, Pt or Au with oxygen or a halogen, the gap in r²SCAN was typically 30 to 50% narrower than HSE06's, which may itself be too wide."], "structure": {"cell": {"a": 5.897, "b": 7.928, "c": 5.446}, "sites": [["La", "4c", 0.0715, 0.25, 0.4775], ["Ir", "4a", 0, 0, 0], ["O", "4c", 0.4703, 0.25, 0.6044], ["O", "8d", 0.1978, 0.5509, 0.6866]], "relaxed_in": "r²SCAN", "starting_structure": "a calculated one from the Alexandria database"}, "values": {"sites": {"La": {"Vzz_1e21_V_per_m2": -8.73, "asymmetry": 0.17, "isotope": "139La", "quadrupole_coupling_size_MHz": 43.5, "highest_NQR_line_MHz": 9.3}, "Ir": {"Vzz_1e21_V_per_m2": -6.17, "asymmetry": 0.46, "Vzz_axis": "towards a neighbouring O", "isotope": "191Ir", "quadrupole_coupling_size_MHz": 122, "highest_NQR_line_MHz": 63.0}, "O1": {"Vzz_1e21_V_per_m2": 11.9, "asymmetry": 0.44, "isotope": "17O", "quadrupole_coupling_size_MHz": 7.34, "highest_NQR_line_MHz": 2.12}, "O2": {"Vzz_1e21_V_per_m2": 12.3, "asymmetry": 0.27, "isotope": "17O", "quadrupole_coupling_size_MHz": 7.61, "highest_NQR_line_MHz": 2.25}}}, "ground_state": {"method": "r²SCAN", "program": "dft", "energy_above_hull_meV_per_atom": 75, "magnetic_order": "none"}, "notes_on_the_results": {"notes": ["By Löwdin's projections in the DFT code, Ir's d orbitals hold 7.34 electrons, and dxy + dx²−y² − (dxz + dyz)/2 − dz² is −0.01, with z along the axis of Vzz. These counts move charge from anions to cations, so they compare only between sites with like neighbours, and to about 0.03 electron. A positive imbalance makes Vzz more positive, but uneven p orbitals, which aren't counted, often outweigh it.", "The gradient at Ir is less sure than the known error says."]}, "run_times": {"this_property": ["r²SCAN single point with electric field gradients (20 atoms, 150 k-points): 66 s on 4 vCPUs (Intel Xeon).", "r²SCAN single point (20 atoms, 150 k-points): 57 s on 4 vCPUs (Intel Xeon).", "Together these used 8.2 vCPU-minutes."]}}